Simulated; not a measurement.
{"formula": "ZrW2O8", "space_group": "P-3m1", "property": "vacancy", "of": {"defect": "O vacancy", "site": ["O", "2d", "1/3", "2/3", 0.631], "charge": 0}, "method": {"name": "r²SCAN+rVV10 supercell, relaxed in a fixed cell", "program": "dft", "known_error": "In 25 pure metals the vacancy's energy was 0.3 eV from the measured one on average and up to 1.1 eV off, and O's in twelve oxides 0.8 eV and up to 1.9; no alloy or metallic compound was checked, and of magnetic compounds only two oxides, whose O vacancies were 0.3 and 0.9 eV too high."}, "notes": ["It is in a supercell of 66 atoms that repeats every 10.3 Å.", "In the compound the chemical potential of O is at most its element's, and wherever it is lower, the vacancy costs less by as much.", "Only the neutral defect was calculated, though in a crystal with a gap a charged one may cost less.", "An element's sites are numbered in the order in which the structure lists them.", "The values leave out spin–orbit coupling.", "The remaining notes are on the crystal's structure and ground state.", "In a wide-gap oxide of Ti, V, Nb, Ta, Mo or W, the gap in r²SCAN+rVV10 is typically 0 to 15% below the measured edge of absorption, by our tests."], "caution": "The crystal's structure or ground state is in some doubt; see the notes after the results.", "structure": {"cell": {"a": 5.955, "c": 5.417}, "sites": [["Zr", "1a", 0, 0, 0], ["W", "2d", "1/3", "2/3", 0.3132], ["O", "2d", "1/3", "2/3", 0.631], ["O", "6i", 0.1675, 0.8325, 0.2133]], "relaxed_in": "r²SCAN+rVV10", "starting_structure": "a calculated one from the Alexandria database"}, "values": {"formation_energy_with_its_atom_put_in_its_element_eV": 5.05, "the_same_with_no_atom_moved_eV": 5.54, "element_as": "O₂ molecules", "change_of_net_moment_muB": 0.0}, "ground_state": {"method": "r²SCAN+rVV10", "program": "dft", "energy_above_hull_meV_per_atom": 82, "magnetic_order": "none"}, "notes_on_the_results": {"notes": ["Of the sites that DFT relaxed, the cheapest is O1.", "Relaxing moves the nearest atom, W, by 0.22 Å outwards.", "The crystal's gap in r²SCAN+rVV10 is 4.01 eV, and the vacancy leaves 2.0 electrons in it, about 2.7 eV above the valence band.", "A learned potential (PET-OMat) gave DFT its first guesses, and found no other low minimum by pushing the atoms around this vacancy. Also relaxed: O2 from its first guess, 0.44 eV higher (its largest move is W's 1.30 Å, its shortest new contact is O–W at 2.02 Å and its highest filled level lies about 2.8 eV above the valence band); O2 from the undistorted crystal, 0.64 eV higher (its largest move is O's 0.48 Å, its shortest new contact is O–O at 3.01 Å and its highest filled level lies about 2.4 eV above the valence band).", "The remaining notes are on the crystal's structure and ground state.", "The crystal's relaxation moved far from the starting structure.", "Another structure of this formula, one built by analogy with a form of ZrMo₂O₈, in space group C2/m, lies 20 meV per atom below the crystal."]}, "run_times": {"this_property": ["The learned potential PET-OMat, relaxations of a supercell with a vacancy (65 atoms, 2 defect positions): 3.7 min on 16 vCPUs (AMD EPYC).", "r²SCAN+rVV10 relaxation in a fixed cell, 4 runs (2×2×2 k-mesh): from 14 s (66 atoms, 5 steps) to 52 s (65 atoms, 14 steps) on 16 vCPUs (AMD EPYC), summing to 2.1 min.", "r²SCAN+rVV10 single point, 9 runs (65 atoms): from 12 s (2×2×2 k-mesh) to 27 s (2×2×2 k-mesh, spin-polarised) on 16 vCPUs (AMD EPYC), summing to 3.0 min.", "r²SCAN+rVV10 single point (11 atoms, 162 k-points): 7 s on 4 vCPUs (AMD EPYC).", "Together these used 2.4 vCPU-hours.", "Its runs, timed or not, include those on the perfect crystal, but not any shared ones behind its element's energy."]}}